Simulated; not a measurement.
{"material": "amorphous Hf₇₁Y₁₉Si₁₀ oxide", "nominal_atomic_percent": {"Hf": 24.44, "O": 65.58, "Si": 3.44, "Y": 6.54}, "how_its_cells_were_made": "The learned potential PET-MAD-S 1.6 cooled 6 melts of about 99 atoms (starting temperature 4000 to 4500 K) at 88 to 99 K/ps, with its pressure corrected to DFT's, to 45% of their starting temperature, and then to 300 K in a few ps. VASP, in r²SCAN+rVV10 without spin, then relaxed each glass's atoms and volume at 0 K. Springs kept the hot anions from pairing. So fast a quench leaves more disorder than a real glass has, and the composition may really crystallise or unmix.", "cell": "Number 5 of 6. One cell's values scatter about the glass's.", "atoms_in_the_cell": {"Hf": 25, "O": 65, "Si": 3, "Y": 6}, "structure": {"method": "A learned potential's quench, last relaxed in r²SCAN+rVV10 by our DFT code.", "cubic_cell_side_angstrom": 10.842, "positions_angstrom": {"Hf": [[5.52, 10.2, 1.09], [4.67, 5.05, 10.68], [9.37, 6.25, 10.79], [0.35, 7.36, 5.72], [10.49, 3.52, 5.71], [4.13, 7.9, 6.73], [3.14, 5.75, 4.57], [8.37, 3.03, 0.78], [2.42, 2.83, 7.39], [0.57, 2.08, 2.6], [8.37, 6.1, 5.41], [5.56, 5.01, 7.35], [7.79, 9.47, 6.17], [2.52, 1.48, 10.6], [7.67, 2.25, 6.31], [9.74, 8.6, 8.34], [8.4, 0.5, 3.3], [10.63, 0.19, 5.7], [0.04, 6.9, 2.54], [5.43, 2.17, 9.68], [6.68, 6.33, 1.92], [10.4, 3.34, 9.07], [0.03, 9.74, 0.85], [6.48, 3.85, 3.93], [5.26, 8.96, 3.84]], "O": [[1.27, 0.55, 1.11], [4.69, 5.65, 1.74], [10.09, 9.87, 9.86], [7.62, 9.35, 8.16], [8.59, 6.85, 1.63], [6.2, 8.39, 5.58], [0.59, 5.05, 10.12], [5.09, 6.87, 8.17], [6.56, 10.4, 2.92], [3.93, 9.84, 2.47], [8.62, 7.33, 9.36], [1.38, 3.17, 0.98], [1.38, 2.29, 9.16], [9.22, 2.9, 7.49], [9.29, 1.68, 5.15], [10.35, 5.01, 1.56], [7.04, 2.03, 3.8], [10.24, 5.51, 5.93], [8.99, 10.02, 4.66], [0.34, 7.38, 7.85], [2.41, 6.82, 6.25], [8.9, 4.36, 10.15], [8.32, 4.02, 5.1], [1.25, 8.66, 2.31], [4.33, 8.82, 10.62], [2.42, 10.44, 9.71], [0.22, 3.51, 3.84], [5.86, 4.07, 9.2], [9.62, 1.93, 10.26], [3.96, 9.68, 5.37], [4.49, 0.78, 0.15], [10.79, 7.62, 0.46], [4.73, 9.63, 8.18], [1.3, 6.5, 4.09], [2.29, 3.93, 5.31], [6.02, 3.41, 6.09], [4.35, 3.84, 3.91], [6.86, 0.39, 5.87], [0.3, 0.43, 3.69], [3.49, 4.46, 7.87], [0.93, 9.33, 5.48], [6.95, 9.83, 10.67], [9.13, 7.9, 6.41], [7.1, 4.18, 1.93], [3.85, 7.46, 3.72], [3.86, 1.65, 8.45], [7.01, 1.78, 0.13], [1.84, 5.81, 1.7], [9.36, 2.05, 2.19], [2.8, 8.19, 8.36], [9.57, 10.48, 7.3], [7.34, 5.8, 7.04], [3.6, 1.88, 5.79], [6.47, 6.2, 10.74], [4.69, 6.04, 5.8], [2.55, 1.83, 3.4], [0.86, 1.79, 6.32], [6.7, 1.5, 8.17], [3.23, 6.27, 10.33], [3.89, 3.19, 10.73], [9.29, 10.25, 1.78], [5.76, 8.13, 1.98], [9.72, 7.24, 4.09], [6.9, 5.94, 3.94], [0.78, 4.14, 7.54]], "Si": [[3.5, 9.34, 9.28], [3.21, 2.8, 4.5], [0.99, 4.73, 0.86]], "Y": [[2.2, 10.14, 3.74], [3.35, 7.51, 1.47], [6.45, 8.02, 9.46], [4.9, 0.49, 6.81], [8.26, 0.34, 9.51], [1.99, 6.05, 8.5]]}}, "density": {"method": "The volume that VASP's r²SCAN+rVV10 gave after the learned potential's quench.", "known_error": "It was 4% from the measured density (root mean square) in 45 oxide glasses and dense films.", "g_per_cm3": 7.97}, "thermal_conductivity": {"method": "Calculated by the harmonic theory of Allen and Feldman, in r²SCAN+rVV10 without spin, by our plane-wave PAW DFT code. That relaxed the cell's atoms again at its volume, to 0.003 eV/Å, and found its force constants by perturbation theory, at 500 eV and Γ. They were interpolated to 4×4×4 wavevectors, with the long-ranged forces of the Born charges. A mode's diffusivity sums its couplings to the others by the heat flux, and we gave that sum's delta function a Gaussian's standard deviation of 1.1 meV, which is four spacings of the lower half of the modes. The modes have Bose–Einstein statistics, and the structure is frozen at every temperature. Anharmonicity, the long free paths of sound waves, any electrons' heat and a film's interfaces are left out.", "known_error": "It usually reads low, and it failed its check on films. For about 55 bulk oxide glasses at room temperature, it gave a median 0.8 of the measured value, and 0.65 to 1.1 for eight in ten. About a quarter of those were measured as diffusivities, which we multiplied by our own heat capacities. For 19 oxide and nitride films the median was 0.8 too, but that range was 0.5 to 1.6, and it predicted the changes between one laboratory's films no better than assuming none. In–Zn and In–Ga–Zn oxides read 0.45 to 0.75, and no oxide of Hf or Zr could be checked. Other temperatures are nearly unchecked, and the cold values can be much lower still, as Si₃N₄'s was at 100 K.", "at_300_k_w_per_m_k": 0.763, "along_x_y_and_z_at_300_k_w_per_m_k": [0.78, 0.755, 0.753], "by_temperature_w_per_m_k": {"100 K": 0.369, "150 K": 0.513, "200 K": 0.624, "250 K": 0.704, "300 K": 0.763, "400 K": 0.836, "500 K": 0.877, "600 K": 0.902}}, "dielectric_response": {"method": "Perturbation theory in r²SCAN+rVV10 by our DFT code, on a shifted 2×2×2 mesh, with the ions' part from the harmonic modes at Γ. One soft mode can dominate that part in a cell.", "known_error": "These weren't themselves checked against measurements. In 356 oxide cells both constants were a median 2% above those of a method in VASP, whose static constant erred by about 25% against measured oxides. That one was 1.6 to 1.8 times too high for five of nine films with much La or Zr, and only 0.4 to 0.6 of the four highest measured constants, those of Nb₂O₅, SrTa₂O₆, LaLuO₃ and a bismuth borate.", "electronic_dielectric_constant": 4.03, "static_dielectric_constant": 16.6, "mean_born_charges_e": {"Hf": 4.89, "O": -2.39, "Si": 3.32, "Y": 3.88}}, "run_times": ["r²SCAN+rVV10 relaxation, perturbation theory with a field and Allen–Feldman sums in our DFT code (99 atoms): 533 s on 16 vCPUs (AMD EPYC)."]}